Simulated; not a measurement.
{"formula": "Ba2GdInSe5", "space_group": "Cmc2_1", "property": "altermagnetism and spin splitting", "method": {"name": "r²SCAN+rVV10", "program": "dft", "known_error": "Its classing of a given order agreed with a second analysis for all 137 antiferromagnets in our tests, so it is as sure as the calculated order and structure."}, "notes": ["The remaining notes are on the crystal's structure and ground state.", "The gap in r²SCAN+rVV10 is typically 20 to 30% too narrow, by our tests.", "r²SCAN+rVV10 can choose the wrong magnetic order, or give one to a crystal that really has none."], "values": {"is_altermagnet": false, "largest_spin_moment_within_a_sphere_μB": 6.98, "best_other_order_less_best_altermagnet_meV_per_magnetic_atom": -0.9}, "structure": {"cell": {"a": 4.289, "b": 18.856, "c": 13.31}, "sites": [["Ba", "4a", 0, 0.1169, 0], ["Ba", "4a", 0, 0.1318, 0.3677], ["Gd", "4a", 0, 0.2106, 0.6645], ["In", "4a", 0, 0.4483, 0.2447], ["Se", "4a", 0, 0.049, 0.6316], ["Se", "4a", 0, 0.291, 0.0228], ["Se", "4a", 0, 0.3136, 0.3144], ["Se", "4a", 0, 0.3576, 0.6813], ["Se", "4a", 0, 0.4949, 0.9164]], "relaxed_in": "r²SCAN+rVV10", "starting_structure": "a measured one from the Crystallography Open Database"}, "ground_state": {"method": "r²SCAN+rVV10", "program": "dft", "energy_above_hull_meV_per_atom": 0, "magnetic_order": "antiferromagnetic"}, "notes_on_the_results": {"notes": ["In the calculated order, spins are opposed in all of the Gd–Gd pairs at 4.29 Å. The real crystal's pattern can be another.", "It isn't an altermagnet, since a translation takes one spin's atoms to the other's, which makes the two spins' bands the same at every k-point. Of the orders that were searched, the best altermagnet lies 0.9 meV per Gd higher. That compares the best order of each sort on the structure and k-points of the search's rougher runs, and so leaves out what each gains by relaxing."]}}